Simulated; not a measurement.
{"formula": "Tl3Zn2NiF9", "space_group": "P-3m1", "property": "electric field gradients and quadrupole couplings", "method": {"name": "r²SCAN+U (U = 2.4 eV on Ni)", "program": "our DFT code", "known_error": "In our tests on 74 crystals, none a known magnet or with a U, 83 quadrupole couplings lay typically 10% from the measured ones, but small ones can be far off, and in four salts with nearly degenerate d orbitals Fe's Mössbauer splittings were mostly 1.6 to 3 times too large."}, "notes": ["The gradients are for atoms at rest. Vzz is the tensor's principal value of largest size. A coupling is the size of eQVzz/h, for the isotope's tabulated quadrupole moment Q (Stone, IAEA, INDC(NDS)-0833, 2021). A site's number counts its element's sites in the structure's order.", "Spin–orbit coupling is left out, which can move the gradients at and beside Tl. In our tests it moved some heavy elements' by next to nothing, and Bi's in Bi₂Se₃ by over half.", "The gradient at Ni is less sure than the known error says. In our repeats of gradients over 0.3 × 10²¹ V/m² that passed our other checks, our DFT code's and VASP's sizes differed by over a quarter at 17 of 48 sites of Ni and 12 of 44 of Ir, against 4% of all others.", "We haven't compared a gradient at Tl1 and Tl2 with measurement, so the known error doesn't cover it.", "The gradients are those of the magnetic state, whose order, uneven filling of the orbitals or slight distortion can give a site a gradient or an asymmetry that the structure's symmetry forbids. Where it makes a site's atoms differ, the largest is given. An NQR line leaves out the hyperfine field of that order, which would split it.", "The remaining notes are on the crystal's structure and ground state.", "In our tests on five chlorides and bromides, the gap in r²SCAN with a U was up to 1.5 eV too narrow. We have tested no fluoride, whose gap may be several eV too narrow.", "r²SCAN+U can choose the wrong magnetic order, or give one to a crystal that really has none."], "values": {"sites": {"Tl1": {"Vzz_1e21_V_per_m2": -0.021, "asymmetry": 0.05}, "Tl2": {"Vzz_1e21_V_per_m2": 0.01, "asymmetry": 0.13}, "Zn": {"Vzz_1e21_V_per_m2": -0.02, "asymmetry": 0.38, "Vzz_axis": "along c", "isotope": "67Zn", "quadrupole_coupling_size_MHz": 0.06, "highest_NQR_line_MHz": 0.018}, "Ni": {"Vzz_1e21_V_per_m2": 0.01, "asymmetry": 0.24, "isotope": "61Ni", "quadrupole_coupling_size_MHz": 0.038, "highest_NQR_line_MHz": 0.019}, "F1": {"Vzz_1e21_V_per_m2": 9.52, "asymmetry": 0.01}, "F2": {"Vzz_1e21_V_per_m2": 9.94, "asymmetry": 0.0}}}, "structure": {"cell": {"a": 5.813, "c": 7.12}, "sites": [["Tl", "1a", 0, 0, 0], ["Tl", "2d", "1/3", "2/3", 0.334], ["Zn", "2d", "1/3", "2/3", 0.8325], ["Ni", "1b", 0, 0, 0.5], ["F", "3e", 0.5, 0, 0], ["F", "6i", 0.1659, 0.8341, 0.6655]], "relaxed_in": "r²SCAN+U (U = 2.4 eV on Ni)", "starting_structure": "a calculated one from the Alexandria database"}, "ground_state": {"method": "r²SCAN+U", "program": "our DFT code", "energy_above_hull_meV_per_atom": 1, "magnetic_order": "antiferromagnetic"}, "run_times": {"this_property": ["Our DFT code, r²SCAN+U single point with electric field gradients (30 atoms, 144 k-points, spin-polarised): 52 s on 16 vCPUs (Intel Xeon)."]}}